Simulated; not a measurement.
{"formula": "Zn3Ga8", "space_group": "Pm-3m", "property": "electric field gradients and quadrupole couplings", "method": {"name": "r²SCAN", "program": "dft", "known_error": "In our tests on 74 crystals, 83 quadrupole couplings of various elements lay typically 10% from the measured ones, and within 25% four times in five, though small ones can be far off."}, "notes": ["The gradients are for atoms at rest. Vzz is the tensor's principal value of largest size. A coupling is the size of eQVzz/h, for the isotope's tabulated quadrupole moment Q (Stone, IAEA, INDC(NDS)-0833, 2021)."], "caution": "Some of these results are doubtful; see the notes after them.", "values": {"sites": {"Zn": {"Vzz_1e21_V_per_m2": 0.77, "asymmetry": 0.01, "isotope": "67Zn", "quadrupole_coupling_size_MHz": 2.28, "highest_NQR_line_MHz": 0.683}, "Ga": {"Vzz_1e21_V_per_m2": 2.31, "asymmetry": 0.0, "Vzz_axis": "along ⟨111⟩", "isotope": "69Ga", "quadrupole_coupling_size_MHz": 9.53, "highest_NQR_line_MHz": 4.77}}}, "structure": {"cell": {"a": 5.836}, "sites": [["Zn", "3c", 0, 0.5, 0.5], ["Ga", "8g", 0.2311, 0.2311, 0.2311]], "relaxed_in": "r²SCAN", "starting_structure": "a calculated one from the Alexandria database"}, "ground_state": {"method": "r²SCAN", "program": "dft", "energy_above_hull_meV_per_atom": 58, "magnetic_order": "none"}, "notes_on_the_results": {"notes": ["Among the atoms of Ga, Vzz lies along 4 different directions.", "By Löwdin's projections, Ga's p orbital along the axis of Vzz holds 0.69 electrons, and the two across it 0.75 each on average. These counts move charge from anions to cations, so they compare only between sites with like neighbours, and to about 0.03 electron. In our tests an imbalance of under 0.2 electron followed the gradient poorly.", "At Zn, a coarser mesh of k-points may change the gradient by up to a quarter, or by 0.04 × 10²¹ V/m² where it is small.", "The remaining notes are on the crystal's structure and ground state.", "The crystal's relaxation began in space group R-3m with 11 atoms in the primitive cell, and ended within 0.03 Å of the higher symmetry of space group Pm-3m."]}, "run_times": {"this_property": ["r²SCAN single point with electric field gradients (11 atoms, 1,024 k-points): 14 s on 16 vCPUs (AMD EPYC).", "r²SCAN single point with electric field gradients (11 atoms, 500 k-points): 20 s on 4 vCPUs (AMD EPYC).", "r²SCAN single point (11 atoms, 500 k-points): 30 s on 4 vCPUs (AMD EPYC).", "Together these used 7.1 vCPU-minutes."]}}